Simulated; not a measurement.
{"formula": "VPd2Pt6", "space_group": "C2/m", "property": "Bader charges", "method": {"name": "r²SCAN, with Bader's analysis of the density", "program": "our DFT code", "known_error": "In our tests on over 100 crystals, our DFT code's and VASP's mean charges of an element differed by 0.01 e in the median, and by about 0.3 e at most, in perchlorates, where our DFT code's match a calculation with all the electrons."}, "notes": ["Sites are numbered by element in the order of the structure's list, and are given only where an element's atoms differ by 0.05 e or more.", "A Bader charge is not an oxidation state: in a salt it's usually smaller, and in an alloy it also counts how the atoms share the space.", "Our own script averages the atoms' charges, and gives any maximum of the density on a bond between two like atoms of a non-metal or metalloid to those atoms.", "Electrons between the atoms, as in an electride, count as an atom's unless the density has a maximum there.", "The values leave out spin–orbit coupling.", "The remaining notes are on the crystal's structure and ground state.", "r²SCAN can give a metal moments that are too large, or that the real one lacks, and can choose the wrong order."], "structure": {"cell": {"a": 12.053, "b": 2.774, "c": 8.277, "beta": 103.13}, "sites": [["V", "2a", 0, 0, 0], ["Pd", "4i", 0.3395, 0, 0.7824], ["Pt", "4i", 0.0036, 0, 0.6765], ["Pt", "4i", 0.3341, 0, 0.4466], ["Pt", "4i", 0.3362, 0, 0.1055]], "relaxed_in": "r²SCAN", "starting_structure": "a calculated one from the Alexandria database"}, "values": {"mean_charges_e": {"V": 1.31, "Pd": -0.08, "Pt": -0.19}, "charges_of_unlike_sites_e": {"Pt1": -0.17, "Pt2": -0.1, "Pt3": -0.3}, "mean_basin_volumes_Å3": {"V": 9.5, "Pd": 14.5, "Pt": 16.0}}, "ground_state": {"method": "r²SCAN", "program": "our DFT code", "energy_above_hull_meV_per_atom": 58, "magnetic_order": "antiferromagnetic"}, "run_times": {"this_property": ["Our DFT code, r²SCAN single point with Bader charges (18 atoms, 350 k-points, spin-polarised): 6.5 min on 16 vCPUs (Intel Xeon)."]}}